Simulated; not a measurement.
{"formula": "V4Al5", "space_group": "I4/mmm", "property": "plasma frequency and Fermi velocity", "method": {"name": "r²SCAN", "program": "The DFT code and BoltzTraP2 26.3.1", "known_error": "In our tests on 28 metals, its plasma frequencies missed the measured ones by 13% in the median and were mostly too high, most of all in the magnets Fe and FeSn, at 1.7 and 2.6 times the measured."}, "notes": ["BoltzTraP2 interpolated the bands from 259 irreducible k-points. The sums over the Fermi surface are at 300 K, without spin–orbit coupling. The plasma frequency is Drude's, unscreened. All electrons are taken to have one mean free path λ, which isn't calculated. Correlations that make electrons heavier are left out.", "These are the figures of the magnetic order that is given, and can change much with that order.", "The remaining notes are on the crystal's structure and ground state.", "r²SCAN's large moments on V made several metals' volumes over 5% too large in our tests."], "caution": "The crystal's structure or ground state is in some doubt; see the notes after the results.", "values": {"plasma_frequency_eV": 2.77, "rms_fermi_velocity_1e5_m_per_s": 3.15, "resistivity_times_mean_free_path_1e-16_ohm_m2": 21.8, "lowest_plasma_frequency_eV": 2.36, "highest_plasma_frequency_eV": 3.44, "resistivity_times_mean_free_path_along_best_axis_1e-16_ohm_m2": 14.3, "resistivity_times_mean_free_path_along_worst_axis_1e-16_ohm_m2": 29.7}, "structure": {"cell": {"a": 8.567, "c": 3.613}, "sites": [["V", "8i", 0.3253, 0, 0], ["Al", "2a", 0, 0, 0], ["Al", "8h", 0.331, 0.331, 0]], "relaxed_in": "r²SCAN", "starting_structure": "a calculated one from the Alexandria database"}, "ground_state": {"method": "r²SCAN", "program": "dft", "energy_above_hull_meV_per_atom": 112, "magnetic_order": "antiferromagnetic"}, "notes_on_the_results": {"notes": ["The plasma frequency is 2.36 eV in the ab plane and 3.44 along c, with a root mean square of 2.77. On their own k-mesh, these sums have 0.44 states per eV and atom at the Fermi level.", "The resistivity times λ is 29.7 × 10⁻¹⁶ Ω m² in the ab plane and 14.3 along c, with a harmonic mean of 21.8.", "The remaining notes are on the crystal's structure and ground state.", "Another structure of this formula, one from Alexandria in space group C2/m, lies 43 meV per atom below the crystal.", "Only some starts reach its moments, and DFT often gives such a metal moments that the real one lacks, so this one's may not be real.", "Against the structure on which the magnetic orders were first compared, the lowest one's relaxation strains the crystal by up to 1.4% and shifts atoms by up to 0.06 Å."]}, "run_times": {"this_property": ["r²SCAN single point with band energies, 3 runs (9 atoms, 648 k-points, spin-polarised): from 17 s (bands at 121 k-points) to 27 s (bands at 320 k-points) on 16 vCPUs (Intel Xeon), summing to 63 s.", "BoltzTraP2, band interpolation and Boltzmann transport, 2 runs (9 atoms, 12 bands): 5 s (259 irreducible k-points) and 7 s (121 irreducible k-points) on 4 vCPUs (AMD EPYC).", "Together these used 18 vCPU-minutes."]}}